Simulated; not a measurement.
{"formula": "La2Co2Si", "space_group": "R-3m", "property": "magnetic ground state among collinear orders", "method": {"name": "r²SCAN+rVV10", "program": "dft", "known_error": "On metals of V to Ni other than oxides and halides in our tests, it told rightly whether a magnet has a net moment or is an antiferromagnet in 82 of 96, made strong magnets' net moments 14% too large on average, and gave moments to 13 of 22 that have no magnetic order. Its competing phases and elements may have used any of our builds. Put on one zero, their energies agreed within 0.13 meV per atom in nine of ten, but about one magnetic run in fifty ended in another state."}, "notes": ["The moments are spins alone, and a site's is that within a sphere whose radius is about 0.4 of its atom's shortest bond.", "r²SCAN puts the magnetic metals Cr, Fe and Co too low in energy beside many of their compounds, so one that has been made can seem unstable, most of all where that element is among its competing phases.", "Plain r²SCAN's moments in the antiferromagnetic metals that we tested were about right where the measured ones are large, but 1 to 2 μB too high where those are about 2 μB or less. Plain r²SCAN also gives moments, small or large, to many metals that have no magnetic order."], "caution": "Some of these results are doubtful; see the notes after them.", "structure": {"cell": {"a": 3.934, "c": 25.15}, "sites": [["La", "6c", 0, 0, 0.4251], ["Co", "6c", 0, 0, 0.311], ["Si", "3a", 0, 0, 0]], "relaxed_in": "r²SCAN+rVV10", "starting_structure": "a calculated one from the Alexandria database"}, "values": {"magnetic_order": "antiferromagnetic", "kind_of_order_is_decided_in_this_method": false, "net_moment_μB_per_formula_unit": 0.0, "site_moments_μB": {"La": [0.04, -0.04], "Co": [0.17, -0.17]}, "list_of_orders": [{"order": "the ground state's order (spins opposed in all of the Co–Co pairs at 2.53 Å)", "energy_meV_per_magnetic_atom": -14.4}, {"order": "parallel spins (0.3 μB on Co)", "energy_meV_per_magnetic_atom": -14.2}, {"order": "spins opposed in 1/3 of the Co–Co pairs at 2.53 Å", "energy_meV_per_magnetic_atom": -6.3}, {"order": "no moments", "energy_meV_per_magnetic_atom": 0}]}, "ground_state": {"method": "r²SCAN+rVV10", "program": "dft", "energy_above_hull_meV_per_atom": 100}, "notes_on_the_results": {"notes": ["By their coarse meshes of k-points, the list's energies can be several meV off.", "In a separate calculation of its elastic constants at 0 K, a strain lowered the structure's energy, so it came out mechanically unstable. These values are for it undistorted.", "The crystal's strongest bonds, judged by their lengths, formed layers before its relaxation, and now form a three-dimensional network.", "Learned potentials relaxed some other structures of this formula and put them higher, and DFT didn't calculate them, so one may still be lower.", "The magnetic order is undecided, since the lowest states are too close to rank with confidence. One of them has a net moment of 1.1 μB per formula unit, and the values are for another. Spins are opposed in all of the Co–Co pairs at 2.53 Å. The spins form (001) layers 1.1 to 7.3 Å apart, two up and two down. DFT often gives a metal weak moments that the real one lacks, so this one's may not be real.", "This is the lowest state found from nine collinear starts. The list's distances and energies, per Co, are from rougher runs with fewer k-points, on the structure relaxed from parallel spins. With the two compared states relaxed and with the full k-points, this state lies 0.6 meV per Co below parallel spins."]}}